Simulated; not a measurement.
{"material": "amorphous SiO₂/largely crystalline HfO₂ with an oxide layer of Eu", "family": "dipole layers between amorphous silica and largely crystalline hafnia", "design": {"dopant": "Eu", "codopant": null, "share": 50}, "added_cations_1e14_per_cm2": {"Eu": 7.26}, "method": "Learned potentials made this structure. NEP89 quenched the two films, and PET-MAD relaxed them, and then, with every mass set to 25 u, melted the middle of the stack at 5000 K, held it at 3200 K for 4.5 ps, cooled it to 1400 K in 9 ps and then to 100 K, and relaxed it. r²SCAN in VASP at 420 eV (PAW, Γ point, dipole correction) then relaxed it for up to 12 steps, towards 0.12 eV/Å. Atoms tagged 0 stayed where the potentials put them, and those tagged 2 moved as one body. A threshold shift is the vacuum step of a blank, which is the same stack with a layer of HfO₂, less this stack's. The learned potential is poor for open 4f shells, so it melted Y in place of Eu, and only the DFT relaxation tells the two apart. There Eu is trivalent, with its 4f electrons held in the core, so their levels are left out of the gap. Our DFT code has no PAW file of Eu, Gd or Yb with 4f in the core, so VASP calculated these cells. The undoped ones are our DFT code's.", "check_against_measurements": "This method missed its check: for six elements, differences between mean shifts were 0.32 V off, where 0.25 was allowed and predicting no change gives 0.44. That supports a large change's direction, and not its size. The other quantities are unchecked. No measured shift was compared for Eu.", "limits": "There is no silicon channel, gate metal or fixed charge, and the layer was put at the interface by hand. The potentials have no explicit long-range electrostatics. PET-MAD's energies favour large dipoles more than r²SCAN's do, so it probably exaggerates differences between layers. The slab's free faces can set its gap. The melt's height is fixed by an assumed volume for each oxide, which the added thickness mostly repeats.", "note": "This is one small glass. Its step scatters from glass to glass by 0.6 to 1.2 V, depending on the layer, so only the mean of many is a prediction. A state's shares are of its weight inside VASP's PAW spheres, and another division would give other shares.", "zero_of_the_shifts": "The blank only adds HfO₂ to HfO₂, which should shift nothing, yet its vacuum step lies 0.26 ± 0.05 V from that of the stack with no layer, for an unknown cause. So the zero of these shifts is unsure by about that much, and those from the blank were mostly more negative than the measured ones.", "threshold_shift_of_all_cells_V": {"mean": -0.406, "standard_error": 0.071, "cells": 128, "mean_from_the_stack_with_no_layer": -0.141}, "r2SCAN": {"vacuum_step_hafnia_less_silica_eV": -0.47, "slab_gap_eV": 4.234, "highest_filled_state_shares": {"O": 0.91, "Si": 0.0, "Hf": 0.08, "Eu": 0.01}, "lowest_empty_state_shares": {"O": 0.26, "Si": 0.06, "Hf": 0.24, "Eu": 0.44}, "threshold_shift_V": -0.498, "largest_force_left_eV_per_angstrom": 0.105, "dopants": {"Eu": {"effective_coordination_number": 5.05, "oxygen_bond_angstrom": 2.291, "share_of_its_oxygens_on_Si": 0.36, "share_of_its_oxygens_on_Hf": 0.57}}, "Si_O_Si_bridges": 44, "oxygens_on_one_Si": 8, "O_O_bonds": 0}, "structure_from_the_learned_potentials": {"cell_angstrom": [10.5, 10.5, 30.0], "elements": "O O O Si O O Si O O Si Si Si O O Si Si O Si O Si O Si Si Si O O Si O Si O O O Si Si O O Si O O Si O O Si O O O O O O O O O O Si O Si Si O O Si O O O O O O O O Si O O O O Hf Hf O O O O O O O O Hf Hf O O Hf O O O Hf O O O O Hf Hf O O O O Hf O Hf O O O Hf O Hf Hf O O O O O Hf Hf Hf O O O Hf Hf O O Hf O Hf O O O Hf O Hf O O O O Hf O Hf O Eu O O O O O Eu O O Eu O O Eu Eu Eu O O Eu O Eu", "tags": "01101111001111000100001000001101110101111011110100001100111001111000101021211221222121121211111111222211122221221211122112212211122222112112221111111111111111111111", "positions_angstrom": [[9.99, 1.163, 5.67], [6.948, 0.845, 11.302], [1.357, 6.216, 12.794], [6.334, 0.602, 7.46], [10.274, 8.185, 9.622], [7.644, 5.156, 12.753], [8.008, 3.731, 12.086], [0.187, 9.142, 12.057], [8.33, 4.993, 8.163], [7.31, 4.896, 9.427], [0.042, 1.319, 9.352], [4.43, 9.079, 10.01], [8.193, 9.085, 10.841], [0.351, 2.37, 10.49], [10.016, 8.405, 8.051], [2.273, 7.023, 7.28], [2.165, 5.665, 6.382], [7.586, 6.586, 11.917], [5.89, 4.426, 8.746], [10.462, 2.546, 6.46], [2.137, 4.033, 8.452], [7.879, 7.685, 6.237], [2.055, 3.522, 13.788], [8.198, 4.75, 6.546], [9.816, 9.944, 7.55], [5.176, 10.099, 6.908], [4.969, 8.501, 7.13], [7.59, 0.715, 6.442], [6.408, 1.264, 12.743], [7.131, 6.212, 10.378], [8.616, 7.689, 7.675], [4.806, 1.523, 12.697], [0.421, 3.714, 11.266], [9.657, 8.406, 11.104], [2.608, 6.528, 8.805], [7.749, 3.709, 10.488], [9.007, 10.452, 6.225], [2.702, 2.052, 14.136], [3.166, 5.326, 10.998], [7.774, 0.016, 10.219], [2.466, 0.839, 11.658], [3.49, 7.952, 6.686], [2.928, 5.818, 12.57], [9.203, 6.973, 11.835], [9.162, 0.724, 9.86], [6.592, 0.164, 13.927], [8.546, 9.016, 5.473], [7.286, 2.626, 13.001], [6.987, 0.029, 8.825], [0.841, 7.789, 7.33], [8.214, 6.169, 5.703], [1.482, 3.083, 6.099], [5.348, 9.059, 11.283], [3.314, 0.969, 13.031], [6.249, 7.796, 6.392], [5.566, 3.624, 7.348], [2.204, 5.209, 9.65], [3.629, 7.189, 13.05], [1.265, 0.263, 9.35], [2.477, 4.132, 6.867], [10.492, 2.224, 8.042], [0.504, 4.046, 18.227], [3.979, 0.129, 9.525], [2.819, 8.85, 10.559], [1.629, 3.447, 12.263], [5.664, 2.043, 7.66], [4.088, 3.887, 6.719], [4.992, 8.235, 8.719], [2.533, 10.46, 10.286], [6.736, 4.058, 6.299], [0.706, 4.988, 10.313], [9.41, 3.754, 6.116], [3.707, 0.415, 22.513], [9.351, 0.496, 20.371], [2.294, 5.672, 22.998], [2.962, 0.49, 18.876], [5.094, 5.642, 20.384], [8.915, 2.173, 24.477], [8.917, 9.169, 24.478], [2.444, 9.118, 17.138], [1.179, 0.422, 22.712], [6.43, 3.924, 22.713], [0.858, 9.173, 24.524], [3.991, 7.799, 17.055], [10.211, 0.422, 24.105], [0.927, 3.981, 14.838], [2.525, 5.584, 20.892], [2.296, 9.172, 22.998], [5.089, 2.25, 20.061], [8.916, 5.674, 24.48], [1.973, 2.092, 17.018], [8.909, 3.942, 20.376], [7.988, 0.348, 18.966], [10.367, 9.083, 20.454], [7.898, 5.68, 20.921], [2.636, 9.208, 20.809], [4.237, 7.434, 20.38], [6.892, 0.011, 15.992], [8.959, 7.416, 22.52], [3.665, 9.17, 24.471], [8.959, 0.417, 22.522], [0.857, 2.173, 24.526], [1.486, 9.166, 19.097], [5.231, 9.363, 20.422], [1.412, 5.664, 19.171], [6.431, 0.424, 22.712], [3.706, 3.919, 22.514], [1.178, 3.922, 22.71], [4.959, 7.422, 24.099], [10.328, 2.371, 20.272], [7.547, 9.173, 23.005], [2.294, 2.173, 22.997], [7.818, 9.05, 20.877], [6.105, 2.172, 24.526], [2.942, 4.064, 18.813], [5.332, 7.743, 18.538], [0.354, 7.379, 18.497], [4.958, 0.421, 24.098], [10.211, 3.921, 24.104], [1.473, 2.179, 19.005], [2.579, 2.188, 20.841], [1.18, 7.421, 22.712], [6.432, 7.424, 22.714], [4.052, 4.005, 20.494], [4.959, 3.922, 24.099], [6.106, 5.672, 24.527], [8.146, 7.61, 18.717], [6.836, 9.128, 19.047], [5.766, 0.049, 17.739], [7.546, 2.173, 23.004], [3.664, 2.17, 24.468], [3.666, 5.673, 24.469], [0.859, 5.671, 24.524], [10.211, 7.421, 24.104], [7.847, 2.218, 20.887], [9.185, 7.347, 20.396], [3.708, 7.418, 22.513], [7.832, 1.728, 16.428], [8.162, 3.728, 18.504], [8.956, 3.92, 22.522], [7.546, 5.673, 23.006], [6.105, 9.174, 24.526], [4.071, 0.525, 20.502], [2.829, 7.305, 18.962], [9.434, 3.482, 16.754], [10.35, 5.583, 20.387], [5.011, 9.024, 15.732], [9.641, 3.834, 12.282], [3.283, 4.62, 13.692], [6.869, 7.499, 12.962], [1.588, 8.383, 13.447], [0.112, 7.6, 14.876], [8.044, 9.098, 16.436], [5.21, 8.68, 13.408], [3.234, 10.046, 13.793], [3.526, 6.036, 16.467], [6.632, 2.129, 18.38], [3.551, 0.578, 16.722], [3.267, 3.897, 16.604], [4.812, 2.453, 16.857], [9.105, 5.412, 15.924], [10.032, 5.735, 13.947], [0.4, 0.411, 18.847], [9.393, 7.452, 16.766]]}, "structure_after_r2SCAN": {"cell_angstrom": [10.5, 10.5, 30.0], "elements": "O O O Si O O Si O O Si Si Si O O Si Si O Si O Si O Si Si Si O O Si O Si O O O Si Si O O Si O O Si O O Si O O O O O O O O O O Si O Si Si O O Si O O O O O O O O Si O O O O Hf Hf O O O O O O O O Hf Hf O O Hf O O O Hf O O O O Hf Hf O O O O Hf O Hf O O O Hf O Hf Hf O O O O O Hf Hf Hf O O O Hf Hf O O Hf O Hf O O O Hf O Hf O O O O Hf O Hf O Eu O O O O O Eu O O Eu O O Eu Eu Eu O O Eu O Eu", "tags": "01101111001111000100001000001101110101111011110100001100111001111000101021211221222121121211111111222211122221221211122112212211122222112112221111111111111111111111", "positions_angstrom": [[9.99, 1.163, 5.67], [7.125, 0.934, 11.277], [1.603, 6.282, 12.68], [6.334, 0.602, 7.46], [10.351, 8.214, 9.595], [7.75, 5.232, 12.722], [8.117, 3.803, 12.08], [0.223, 9.259, 11.984], [8.33, 4.993, 8.163], [7.31, 4.896, 9.427], [0.092, 1.327, 9.353], [4.525, 9.117, 10.018], [8.233, 9.072, 10.785], [0.352, 2.367, 10.515], [10.016, 8.405, 8.051], [2.273, 7.023, 7.28], [2.165, 5.665, 6.382], [7.722, 6.638, 11.857], [5.89, 4.426, 8.746], [10.462, 2.546, 6.46], [2.137, 4.033, 8.452], [7.879, 7.685, 6.237], [2.266, 3.574, 13.727], [8.198, 4.75, 6.546], [9.816, 9.944, 7.55], [5.176, 10.099, 6.908], [4.969, 8.501, 7.13], [7.59, 0.715, 6.442], [6.611, 1.329, 12.732], [7.165, 6.235, 10.359], [8.616, 7.689, 7.675], [5.005, 1.549, 12.66], [0.514, 3.71, 11.279], [9.724, 8.461, 11.059], [2.608, 6.528, 8.805], [7.809, 3.745, 10.49], [9.007, 10.452, 6.225], [2.924, 2.122, 14.088], [3.316, 5.262, 10.914], [7.826, 0.014, 10.188], [2.608, 0.87, 11.67], [3.49, 7.952, 6.686], [3.159, 5.852, 12.462], [9.343, 6.98, 11.715], [9.233, 0.661, 9.796], [6.911, 0.26, 13.896], [8.546, 9.016, 5.473], [7.402, 2.722, 13.01], [6.987, 0.029, 8.825], [0.841, 7.789, 7.33], [8.214, 6.169, 5.703], [1.482, 3.083, 6.099], [5.501, 9.17, 11.245], [3.515, 1.025, 13.007], [6.249, 7.796, 6.392], [5.566, 3.624, 7.348], [2.266, 5.195, 9.642], [3.938, 7.193, 12.87], [1.356, 0.317, 9.356], [2.477, 4.132, 6.867], [10.492, 2.224, 8.042], [1.262, 4.388, 18.104], [4.051, 0.146, 9.492], [2.918, 8.908, 10.627], [1.753, 3.436, 12.232], [5.664, 2.043, 7.66], [4.088, 3.887, 6.719], [4.992, 8.235, 8.719], [2.624, 10.512, 10.282], [6.736, 4.058, 6.299], [0.787, 4.992, 10.336], [9.41, 3.754, 6.116], [4.528, 0.677, 22.4], [10.046, 0.759, 20.266], [3.115, 5.934, 22.885], [3.645, 0.768, 18.772], [5.84, 5.893, 20.242], [9.736, 2.435, 24.364], [9.738, 9.431, 24.366], [2.988, 9.326, 17.105], [2.0, 0.684, 22.6], [7.251, 4.185, 22.6], [1.678, 9.435, 24.412], [4.558, 8.033, 17.049], [11.032, 0.683, 23.992], [1.155, 4.086, 14.751], [3.306, 5.825, 20.793], [3.116, 9.434, 22.885], [5.809, 2.494, 19.985], [9.737, 5.935, 24.367], [2.498, 2.356, 16.919], [9.663, 4.204, 20.29], [8.691, 0.601, 18.854], [11.106, 9.352, 20.395], [8.67, 5.935, 20.827], [3.408, 9.487, 20.709], [5.001, 7.683, 20.277], [7.421, 0.187, 15.934], [9.779, 7.678, 22.407], [4.486, 9.432, 24.358], [9.78, 0.679, 22.409], [1.677, 2.435, 24.413], [2.172, 9.438, 19.068], [5.985, 9.622, 20.307], [2.136, 5.922, 19.12], [7.252, 0.686, 22.599], [4.526, 4.181, 22.402], [1.998, 4.184, 22.597], [5.779, 7.684, 23.986], [11.081, 2.662, 20.143], [8.368, 9.435, 22.892], [3.114, 2.435, 22.884], [8.592, 9.343, 20.758], [6.925, 2.434, 24.413], [3.669, 4.277, 18.715], [6.015, 8.007, 18.424], [1.034, 7.622, 18.507], [5.779, 0.683, 23.985], [11.032, 4.183, 23.991], [2.207, 2.443, 18.95], [3.338, 2.443, 20.748], [2.001, 7.683, 22.599], [7.252, 7.685, 22.601], [4.797, 4.261, 20.39], [5.779, 4.184, 23.986], [6.926, 5.934, 24.414], [8.813, 7.792, 18.715], [7.566, 9.369, 18.916], [6.398, 0.299, 17.67], [8.366, 2.435, 22.891], [4.484, 2.432, 24.355], [4.486, 5.935, 24.356], [1.679, 5.933, 24.411], [11.031, 7.683, 23.991], [8.639, 2.46, 20.795], [9.947, 7.601, 20.322], [4.528, 7.68, 22.4], [8.451, 1.848, 16.262], [8.925, 3.933, 18.434], [9.776, 4.182, 22.409], [8.367, 5.935, 22.893], [6.926, 9.436, 24.413], [4.806, 0.76, 20.382], [3.538, 7.556, 18.905], [10.201, 3.593, 16.643], [11.105, 5.817, 20.336], [5.476, 9.285, 15.713], [9.744, 3.878, 12.288], [3.503, 4.655, 13.591], [7.171, 7.607, 12.958], [1.849, 8.516, 13.208], [0.424, 7.782, 14.705], [8.475, 9.245, 16.561], [5.46, 8.741, 13.445], [3.48, 10.128, 13.807], [4.107, 6.347, 16.29], [7.304, 2.398, 18.253], [4.091, 0.778, 16.55], [3.858, 4.155, 16.451], [5.412, 2.669, 16.646], [9.584, 5.578, 15.933], [10.21, 5.885, 13.859], [1.104, 0.675, 18.8], [9.983, 7.612, 16.772]]}, "run_times": ["melt and quench of 2 cells with the learned potential PET-MAD, 64 runs (164 atoms): 2,331 to 5,099 s each on 4 vCPUs (AMD EPYC, Intel Xeon).", "r²SCAN relaxation in VASP, 128 runs (164 atoms): 930 to 4,250 s each on 16 vCPUs (AMD EPYC, Intel Xeon).", "HSE06 single point in VASP, 4 runs (164 atoms): 1,273 to 1,551 s each on 16 vCPUs (AMD EPYC)."]}